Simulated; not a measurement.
{"property": "migration barrier of a dopant or an impurity", "host": "CaF2", "host_structure": "fluorite-type", "guest": "Be", "defect": "interstitial Be", "charge": 2, "unpaired_electrons": 0, "choice_of_charge": "Only this charge was tried. It needn't be the stable one at a given Fermi level.", "definition": "The highest point of the lowest path that was found on which the guest can travel without end in at least one direction, counted from the defect's lowest form (a form is a relaxed local minimum), at a fixed charge and spin. As for diffusion in equilibrium, the path needn't pass through that form, though a guest that starts there has to get out of it first. The guest may take a host atom's site while that atom stays beside it (within 3.3 Å for the lowest form, unless the path has a lower one, and about 4.7 Å on the way, or 0.3 Å more in the larger cell). It leaves out the energy to form the defect, and any trapping at others.", "method": "Plane-wave PAW DFT in our DFT code, on the host's r²SCAN lattice, with the supercell fixed and all atoms free. Forms were relaxed from many starts and joined by climbing-image elastic bands, in r²SCAN at 420 eV, in 81 sites with one mean-value k-point. The search then went on from its low forms and hops in 324 sites with the Γ point. In all it took 177 relaxations and 115 bands in r²SCAN. r²SCAN's barrier is from single points on the deciding structures, at 520 eV with one mean-value k-point. HSE06's adds to each of those the change from r²SCAN to HSE06 in the 81-site cell, where both relaxed the forms and the bands. HSE06 had no search of its own. The barrier has no spin polarisation. Single points at 420 eV, with the searches' k-points, then tested the lowest form and the highest saddle against r²SCAN's triplet and, if that lay under 2.5 eV above, against a start with opposite spins. Warnings about magnetism can come from those. A charged cell has a uniform background, and no correction, which would nearly cancel in a barrier. There is no zero-point, thermal, spin–orbit or added dispersion term.", "known_errors": "Against measured barriers of interstitials, r²SCAN missed 13 in covalent semiconductors, mostly silicon, by 0.11 eV on average (at worst 0.75 too low); 5 of H, Li and He in TiO₂, SnO₂ and In₂O₃ by 0.42 eV on average (at worst 1.15 too low); and 10 loosely measured ones, most in nitrides, by 0.43 eV on average (at worst 1.15 too low). HSE06 did about as well. None was of a halogen or in HfO₂, ZrO₂ or Al₂O₃, and a measured barrier can include trapping or be along a harder direction. The search can miss a lower form or path. A second one, with other random starts and twice the effort, moved 3 of 97 barriers by over 0.1 eV. VASP, on the same structures, came within 0.02 eV of 18 r²SCAN barriers of closed-shell defects in hosts with a gap, on average, and 0.11 at worst.", "migration_barrier_eV": {"r2SCAN": 0.94, "HSE06": 0.95}, "r2SCAN_barrier_is_for_travel": "in all three dimensions", "directions": {"about": "These are r²SCAN's as relaxed, and those by extent count from form A. Directions and planes are in the conventional cell, and stand for their equivalents, which together may span more dimensions than one path does. All but the lowest had a lighter search, and so are upper bounds.", "r2SCAN_barriers_by_extent_of_travel_eV": {"in all three dimensions": 0.94}}, "path": {"about": "Structures and energies here are r²SCAN's as relaxed, before the final single points, and energies count from form A. A letter stands for all of a form's copies by symmetry, and a hop may be taken either way. Up to five of the lowest forms are listed, with those on the path. Other atoms than those named may lie well off their sites.", "forms": {"A": {"r2SCAN_energy_eV": 0.0, "is": "Be between the sites. Nearest to the guest are 4 F at 1.52 to 1.54 Å."}, "B": {"r2SCAN_energy_eV": 0.04, "is": "Be between the sites. Nearest to the guest are 4 F at 1.57 Å."}, "C": {"r2SCAN_energy_eV": 0.2, "is": "Be 0.6 Å from a site of F, with a displaced F atom 1.5 Å from it. Nearest to the guest are 4 F at 1.48 to 1.55 Å."}, "D": {"r2SCAN_energy_eV": 0.29, "is": "Be between the sites. Nearest to the guest are 4 F at 1.54 to 1.56 Å."}, "E": {"r2SCAN_energy_eV": 0.6, "is": "Be between the sites. Nearest to the guest are 4 F at 1.55 to 1.59 Å."}}, "hops": [{"hop": 1, "between": ["A", "C"], "largest_moves": "Be by 1.3 Å", "r2SCAN_energies_along_it_eV": [0.0, 0.08, 0.61, 0.94, 0.5, 0.2], "is_the_highest": true}, {"hop": 2, "between": ["A", "B"], "largest_moves": "Be by 1.0 Å", "r2SCAN_energies_along_it_eV": [0.0, 0.15, 0.4, 0.13, 0.04]}], "a_sequence_of_hops_that_repeats": [1, 1, 2, 2], "at_the_highest_saddle": "Nearest to the guest are 3 F at 1.44 to 1.46 Å."}, "r2SCAN_as_relaxed_by_sites_in_the_supercell_eV": {"81": 0.97, "324": 0.94, "81, for the larger cell's form and saddle": 0.97}, "structures": {"about": "The cells are the host's r²SCAN ones. The atoms are those within 4.5 Å of the guest, in Å from it, as r²SCAN relaxed them. The saddle needn't lie beside the lowest form.", "space_group": "Fm-3m (225)", "conventional_cell_ang": [[5.439, 0.0, 0.0], [0.0, 5.439, 0.0], [0.0, 0.0, 5.439]], "supercell_ang": [[0.0, 0.0, 16.316], [16.316, 0.0, 0.0], [0.0, 16.316, 0.0]], "lowest_form": ["Be 0.00 0.00 0.00", "F 0.87 -0.89 0.88", "F -1.41 -0.43 0.43", "F 0.44 -0.44 -1.40", "F 0.44 1.40 0.44", "Ca -0.71 0.71 2.45", "Ca -0.71 -2.45 -0.71", "Ca 2.45 0.71 -0.71", "F -2.00 2.00 0.89", "F 0.89 2.00 -2.00", "F -2.00 -0.89 -2.00", "F -1.90 1.90 -1.90", "Ca -0.64 3.36 -0.64", "Ca -3.36 0.64 -0.64", "Ca -0.64 0.63 -3.36", "F 3.54 -0.72 0.72", "F 0.72 -0.72 3.54", "F 0.72 -3.54 0.72", "Ca 2.19 -2.18 2.18", "F -2.03 -0.79 3.39", "F -2.03 -3.39 0.78", "F 0.79 2.04 3.39", "F 3.39 2.03 0.78", "F 0.79 -3.39 -2.04", "F 3.39 -0.78 -2.04"], "highest_saddle": ["Be 0.00 0.00 0.00", "F 0.20 -1.01 1.01", "F -0.19 1.39 0.42", "F -0.19 -0.42 -1.39", "Ca -2.05 1.08 -1.08", "F -2.51 -0.48 0.48", "F 2.52 -0.54 0.54", "Ca 1.36 0.80 2.25", "Ca 1.36 -2.25 -0.80", "F -0.35 2.15 -2.15", "F 2.39 -0.66 -2.15", "F 2.39 2.15 0.66", "Ca -1.60 -2.04 2.04", "F -0.17 -0.53 3.43", "F -0.17 -3.43 0.53", "F -2.94 2.27 0.53", "F -2.94 -0.53 -2.27", "Ca 1.20 3.55 -0.85", "Ca 1.20 0.85 -3.55", "F -0.17 2.19 3.17", "F -0.17 -3.17 -2.19", "F 2.47 2.11 -2.11", "Ca 3.88 0.78 -0.78", "F 2.61 -0.62 3.37", "F 2.61 -3.37 0.62", "F -2.92 -0.59 3.24", "F -2.92 -3.24 0.59", "Ca -1.67 3.60 2.03", "Ca -1.67 -2.03 -3.60"]}, "warnings_in_any_run_including_those_set_aside": {"cutoff_below_recommended": "The cutoff of 420 eV is below the recommended 500 eV.", "neb_end_point": "The last end point is at least 0.622 eV higher than another geometry on the same side of the energy maximum, so the barrier from this end point is underestimated.", "lost_moment": "An atom or the cell lost its initial magnetic moment."}, "run_times": ["a first look at one charge, with several r²SCAN relaxations side by side, in our DFT code (82 atoms): 85 s on 16 vCPUs (AMD EPYC).", "a stretch of the search, which is many r²SCAN relaxations and elastic bands, in our DFT code, 3 runs (82 to 325 atoms): 3,012 to 6,158 s each on 16 vCPUs (AMD EPYC).", "r²SCAN single point, in our DFT code, 2 runs (82 atoms): 19 to 20 s each on 16 vCPUs (AMD EPYC).", "r²SCAN single point, at the higher cutoff and on the finer mesh, in our DFT code, 4 runs (325 atoms): 162 to 173 s each on 16 vCPUs (AMD EPYC).", "relaxations in r²SCAN and then in HSE06, in our DFT code, 3 runs (82 atoms): 67 to 73 s each on 16 vCPUs (AMD EPYC).", "elastic bands in r²SCAN and then in HSE06, with their ends' relaxations, in our DFT code (82 atoms): 273 s on 16 vCPUs (AMD EPYC).", "HSE06 single point, in our DFT code (82 atoms): 48 s on 16 vCPUs (AMD EPYC).", "r²SCAN single points that test a closed shell against spin-polarised states, in our DFT code, 3 runs (82 to 325 atoms): 48 to 384 s each on 16 vCPUs (AMD EPYC)."]}